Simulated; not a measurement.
{"formula": "NiRuP", "space_group": "F-43m", "property": "Mössbauer parameters", "of": {"nucleus": "99Ru"}, "method": {"name": "r²SCAN", "program": "dft", "known_error": "In our tests its isomer shifts missed 11 measured ones by 0.06 mm/s on average, of a range of 1.9."}, "notes": ["The parameters are for atoms at rest. Velocities are for the γ ray of 89.4 keV.", "The isomer shift is against Ru metal, from the density at the nucleus by a straight line that is fitted to the measured shifts of 11 sites. Four of those are complex ions, which we calculated in salts of our own choice."], "values": {"sites": {"Ru": {"isomer_shift_mm_per_s": -0.38, "quadrupole_coupling_mm_per_s": 0}}}, "structure": {"cell": {"a": 5.346}, "sites": [["Ni", "4a", 0, 0, 0], ["Ru", "4b", 0.5, 0.5, 0.5], ["P", "4c", 0.25, 0.25, 0.25]], "relaxed_in": "r²SCAN", "starting_structure": "a calculated one from the Alexandria database"}, "ground_state": {"method": "r²SCAN", "program": "dft", "energy_above_hull_meV_per_atom": 0, "magnetic_order": "none"}, "notes_on_the_results": {"notes": ["By Löwdin's projections, Ru's d orbitals hold 7.56 electrons. These counts move charge from anions to cations, so they compare only between sites with like neighbours, and to about 0.03 electron."]}, "run_times": {"this_property": ["r²SCAN single point with electric field gradients, 2 runs (3 atoms): 10 s (22×22×22 k-mesh) and 22 s (30×30×30 k-mesh) on 4 vCPUs (AMD EPYC).", "r²SCAN single point (3 atoms, 5,488 k-points): 12 s on 4 vCPUs (AMD EPYC).", "Together these used 2.9 vCPU-minutes."]}}